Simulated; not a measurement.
{"formula": "Rb2SrCr2O8", "space_group": "R-3m", "property": "band gap under pressure", "method": {"name": "r²SCAN, from cells of slightly less and more volume with the shape and atoms relaxed, at 0 K", "program": "dft", "known_error": "In our tests of r²SCAN on nine mostly stiff crystals without moments, the gap's dE/d ln V was on average 1.0 eV from the measured one and its dE/dP 7 meV per GPa, though a soft crystal's error per GPa can be many times that."}, "notes": ["The remaining notes are on the crystal's structure and ground state.", "In a chromate or an alkali metal's vanadate, the gap in r²SCAN can be too wide, as four were by 15 to 23% in our tests."], "caution": "Some of these results are doubtful; see the notes after them.", "structure": {"cell": {"a": 5.718, "c": 21.949}, "sites": [["Rb", "6c", 0, 0, 0.1984], ["Sr", "3a", 0, 0, 0], ["Cr", "6c", 0, 0, 0.3974], ["O", "6c", 0, 0, 0.3235], ["O", "18h", 0.1572, 0.8428, 0.5782]], "relaxed_in": "r²SCAN", "starting_structure": "a calculated one from the Materials Cloud three-dimensional crystals database, as copied in the data set Massive Atomic Diversity"}, "values": {"gap_slope_with_pressure_meV_per_GPa": 0.1, "gap_slope_with_log_volume_eV": 0.0, "least_direct_gap_slope_with_log_volume_eV": -0.17, "hydrostatic_bulk_modulus_GPa": 42.6}, "ground_state": {"method": "r²SCAN", "program": "dft", "energy_above_hull_meV_per_atom": 0, "band_gap_eV": 3.21, "magnetic_order": "none"}, "notes_on_the_results": {"notes": ["With 2% less and more volume (steps of 0.02 in ln V), and the shape and atoms relaxed, the pressure changes by +0.90 and −0.80 GPa, which is a bulk modulus of 42.6 GPa. Each 1% of volume changes a by 0.36% and c by 0.29%.", "The r²SCAN gap changes by 0 meV when squeezed and by 0 meV when stretched, so dE/d ln V is 0.00 eV and dE/dP is 0.1 meV per GPa.", "The least direct gap changes by +4 meV when squeezed and by −3 meV when stretched, so its dE/d ln V is −0.17 eV and its dE/dP is 4.0 meV per GPa.", "A slope of under 1 eV in the volume is within the method's error, so even its sign is unsure."]}, "run_times": {"this_property": ["r²SCAN relaxation in a fixed cell, 5 runs (13 atoms, 196 k-points): from 9 s (2 steps) to 13 s (5 steps) on 16 vCPUs (AMD EPYC), summing to 55 s.", "r²SCAN single point with band energies, 3 runs (13 atoms, bands at 27 k-points): from 9 s (50 k-points) to 11 s (49 k-points) on 4 vCPUs (AMD EPYC), summing to 30 s.", "Together these used 17 vCPU-minutes."]}}